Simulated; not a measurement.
{"molecule": "SiH2(C2H4)", "what": "The cross section and rate for the ionisation of (ethylene)dihydridosilicon by electrons, with its polarisability, in the gas", "formula": "C2H6Si", "ligands": {"C2H4": "ethylene"}, "about": "Each species is calculated as one molecule in vacuum, in its lowest form found. Molecules are chosen to fill series, and some have never been made.", "series": ["The ions of MH2(C2H4), in the gas", "The ions of SiH2L (L neutral), in the gas"], "method": {"structure": "The lowest form found of the neutral, a singlet, from starts that the learned potential OrbMol-v2 proposed. It was relaxed in ωB97X-D3(BJ), in PySCF.", "cross_section": "The binary-encounter-Bethe (BEB) model of Kim and Rudd (Phys. Rev. A 50, 3954), a formula with no fitted constant, on the binding and kinetic energies of Hartree–Fock orbitals from PySCF 2.15.1. Those are in def2-TZVP. The level with the largest share (98%) of the orbital that ωB97X-D3(BJ)'s ion lacks is moved to ωB97M-V's vertical ionisation energy, as is any that lies above that, and the others keep Hartree–Fock's energies, which are often too deep. The rates depend strongly on those levels, so they're rougher than the peak. It's the total over all the ions that a collision gives, but leaves out excitation followed by autoionisation. Orbitals of like energies are listed together. Atoms beyond Ne have that basis uncontracted, and SBKJC core potentials, after Huo and Kim (Chem. Phys. Lett. 319, 576). Ionisation from those cores is left out.", "on_G₀W₀'s_levels": "The same sum, on ωB97X-D3(BJ)'s orbitals in that basis, with their binding energies from PySCF's G₀W₀ (density-fitted, by analytic continuation), and with no level moved. Each estimates a band of the photoelectron spectrum, without spin–orbit coupling, though beyond about 20 eV a real band often breaks up into satellites. Levels that DFT puts deeper than 40 eV only keep DFT's energies, and are marked so. A level's make-up is Löwdin's, in the free atoms' orbitals.", "dipole_and_polarisability": "ωB97M-V without its VV10 term, in PySCF, with all electrons in x2c-TZVPPall and diffuse functions. The polarisability is the electronic part alone, from the dipole in small static fields."}, "checks_against_measurements": ["On 13 measured peak cross sections of main-group molecules (etchants, CO2 and halides of Si, Ga, Ge and Sn), BEB on Hartree–Fock's levels is off by a mean of 1.54 Å² (20.6%), and it misses the limits that were set beforehand (20% in values, 50% in their differences, and 85% of those with the right sign). Its mean signed error is -9.8%, and its largest is 3.71 Å². Its differences between related molecules are 38% off, and 10 of the 11 that are clearly not zero have the right sign. On those 13, BEB on G₀W₀'s levels is off by 22.7%, and misses the limits too. On 7 more (alcohols, oxides of nitrogen and C2H2), which are too few to judge, the two are off by 12.5% and 20.6%, or 16.1% and 19.5% with a rough value for SiMe4.", "The rates, and the cross sections away from the peak, aren't checked.", "On 240 measured photoelectron bands up to 20 eV, of 50 small closed-shell molecules with no metal (matched in order), G₀W₀ is off by a mean of 0.24 eV (1.6%) and at most 1.0 eV, which passes the limit of 3% that was set beforehand. On 58 measured first bands of closed shells, many with heavy atoms, G₀W₀ is off by a mean of 0.15 eV (1.3%) and at most 0.5 eV, which passes the limit of 3% that was set beforehand. Radicals' aren't checked.", "On 16 measured polarisabilities (of hydrides, halides, three metallocenes and OsO4), ωB97M-V is off by a mean of 0.31 Å³ (3.6%), which passes the limit of 6% that was set beforehand, as do its trends. It had no case like this one, so this counts as unchecked."], "vertical_ionisation_energy_eV": {"ωB97M-V": 9.26, "PBE0-D3(BJ)": 9.18, "r²SCAN-D4": 9.14, "B2GP-PLYP-D3(BJ)": 9.21, "CCSD(T)": 9.33}, "Hartree–Fock_orbitals_[binding_eV,kinetic_eV,electrons]": [[9.6, 25.1, 2, "moved to the ionisation energy"], [11.3, 27.6, 2], [13.2, 16.0, 2], [13.8, 28.1, 2], [15.5, 24.5, 2], [16.9, 23.1, 2], [18.7, 15.2, 2], [22.0, 33.7, 2], [28.1, 32.4, 2], [305.1, 435.9, 4]], "BEB_cross_section_Å²": {"10 eV": 0.135, "12 eV": 0.587, "15 eV": 1.64, "20 eV": 3.76, "30 eV": 6.83, "50 eV": 9.07, "70 eV": 9.36, "100 eV": 8.89, "200 eV": 6.79, "500 eV": 3.86, "1000 eV": 2.31}, "its_peak": {"eV": 66, "Å²": 9.37}, "BEB_rate_coefficient_for_Maxwellian_electrons_m³_per_s": {"kT = 2 eV": {"value": 3.1e-16, "with_the_methods'_highest_and_lowest_ionisation_energies": [3e-16, 3.2e-16]}, "kT = 3 eV": {"value": 2.3e-15, "with_the_methods'_highest_and_lowest_ionisation_energies": [2.2e-15, 2.4e-15]}, "kT = 5 eV": {"value": 1.4e-14, "with_the_methods'_highest_and_lowest_ionisation_energies": [1.4e-14, 1.4e-14]}, "kT = 10 eV": {"value": 6.9e-14, "with_the_methods'_highest_and_lowest_ionisation_energies": [6.9e-14, 7e-14]}}, "on_G₀W₀'s_levels": {"G₀W₀_levels_[binding_eV,kinetic_eV,electrons,make-up]": [[9.4, 25.4, 2, "57% C 2p, 33% Si 3p"], [10.8, 28.4, 2, "75% C 2p"], [12.7, 16.3, 2, "61% H 1s, 32% Si 3p"], [13.1, 28.6, 2, "54% C 2p, 44% H 1s"], [14.7, 25.1, 2, "47% C 2p, 35% H 1s"], [15.8, 23.2, 2, "63% C 2p, 28% H 1s"], [17.3, 15.4, 2, "33% H 1s, 31% Si 3s"], [19.7, 34.7, 2, "41% C 2s, 35% H 1s"], [24.4, 32.9, 2, "55% C 2s"], [279.3, 435.5, 4, "99% C 1s", "DFT's"]], "BEB_cross_section_Å²": {"10 eV": 0.108, "12 eV": 0.608, "15 eV": 1.82, "20 eV": 4.22, "30 eV": 7.55, "50 eV": 9.85, "70 eV": 10.1, "100 eV": 9.55, "200 eV": 7.25, "500 eV": 4.11, "1000 eV": 2.45}, "its_peak": {"eV": 65, "Å²": 10.1}, "BEB_rate_coefficient_for_Maxwellian_electrons_m³_per_s": {"kT = 2 eV": 3.2e-16, "kT = 3 eV": 2.5e-15, "kT = 5 eV": 1.5e-14, "kT = 10 eV": 7.6e-14}, "agreement": "Its first level, at 9.38 eV, is 1% above ωB97M-V's vertical ionisation energy. Its peak is 8% above that on Hartree–Fock's levels, and its rate at kT = 3 eV is 9% above theirs."}, "in_ωB97M-V": {"dipole_moment_D": 0.01, "mean_polarisability_Å³": 7.84}, "atoms_in_ωB97X-D3(BJ)_Å": "Si 0.000 0.000 0.000; H -1.358 -0.283 0.504; H 1.081 -0.616 0.794; C 0.322 1.573 -0.904; C 0.256 0.302 -1.800; H 1.295 2.047 -0.826; H -0.482 2.289 -1.038; H 1.189 0.003 -2.266; H -0.589 0.245 -2.478", "run_times": ["ωB97X-D3(BJ) relaxations of a neutral species, with its vibrations, and its single points in four functionals and with spin–orbit coupling, and its ions at that structure, its Hartree–Fock orbitals and its dipole in small fields, in PySCF (9 atoms): 218 s on 4 vCPUs (Intel Xeon).", "ωB97X-D3(BJ) single points of a neutral and its cation, with the neutral's Hartree–Fock orbitals and G0W0 levels, in PySCF (9 atoms): 18 s on 4 vCPUs (AMD EPYC)."]}